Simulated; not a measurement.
{"formula": "Ba2PaPuO6", "space_group": "P2_1/c", "property": "magnetic ground state among collinear orders", "method": {"name": "r²SCAN", "program": "dft", "known_error": "On compounds of Ce, Yb and the actinides in our tests, it told rightly whether a magnet has a net moment or is an antiferromagnet in 29 of 41, and gave moments to 30 of 43 that have no magnetic order."}, "notes": ["The moments are spins alone, and a site's is that within a sphere whose radius is about 0.4 of its atom's shortest bond.", "The values with spin–orbit coupling rest on a further run, with no atom moved and the spins started along c. All the others leave it out. A small change in an actinide's spin doesn't show that the coupling matters little.", "Few compounds of Pa have been made, so a missing competing phase is likelier than usual.", "A partly filled 5f shell has several states in r²SCAN, and a calculation can end in one that is up to 0.1 eV per atom above the lowest, with another gap and another ranking of the magnetic orders.", "The moments on plutonium are the spins alone, without the orbital moment, which opposes the spin and is usually as large or larger. The real moments on plutonium, and their order, may be quite different, or they may vanish. With five 5f electrons plutonium's real moment is about 1 μB at most, and with six it is zero, so a larger spin here doesn't mean a larger real moment.", "r²SCAN puts the filled 5f levels of plutonium too high and the empty ones too low, so the real gap may be much wider than r²SCAN's, as it was by 1.5 to 2 eV in our tests of three dioxides.", "The ground state's two gaps alone don't show whether spin–orbit coupling has inverted the bands.", "With spin–orbit coupling a gap in r²SCAN is usually too narrow, unless the bands are inverted, so it needn't be nearer the real one than the gap without."], "caution": "Some of these results are doubtful; see the notes after them.", "structure": {"cell": {"a": 6.265, "b": 6.261, "c": 10.85, "beta": 125.24}, "sites": [["Ba", "4e", 0.2416, 0.0251, 0.7507], ["Pa", "2a", 0, 0, 0], ["Pu", "2d", 0.5, 0, 0.5], ["O", "4e", 0.1648, 0.229, 0.4516], ["O", "4e", 0.2268, 0.7134, 0.4571], ["O", "4e", 0.3229, 0.0234, 0.2385]], "relaxed_in": "r²SCAN", "starting_structure": "a guess, made by putting other elements into another crystal's structure, and relaxing or resizing it with learned potentials"}, "values": {"magnetic_order": "ferromagnetic", "kind_of_order_is_decided_in_this_method": false, "net_moment_μB_per_formula_unit": 5.0, "magnetisation_T": 0.34, "site_moments_μB": {"Pa": 0.04, "Pu": 4.34}, "with_spin_orbit": {"sizes_of_spin_moments_μB": {"Pu": 4.18}, "net_spin_moment_μB_per_formula_unit": 4.85}, "without_it_on_the_same_k_points": {"sizes_of_spin_moments_μB": {"Pu": 4.34}, "net_spin_moment_μB_per_formula_unit": 5.0}, "list_of_orders": [{"order": "spins opposed in half of the Pu–Pu pairs at 6.26 Å", "energy_meV_per_magnetic_atom": 0.0}, {"order": "parallel spins", "energy_meV_per_magnetic_atom": 0}, {"order": "spins opposed in 1/3 of the Pu–Pu pairs at 6.26 Å", "energy_meV_per_magnetic_atom": 0.0}, {"order": "spins opposed in 2/3 of the Pu–Pu pairs at 6.26 Å", "energy_meV_per_magnetic_atom": 0.2}]}, "ground_state": {"method": "r²SCAN", "program": "dft", "energy_above_hull_meV_per_atom": 0}, "notes_on_the_results": {"notes": ["By their coarse meshes of k-points, the list's energies can be several meV off.", "The lowest orders that were compared lie within 1 meV per magnetic atom of each other, so in this method the crystal would order only below about 10 K, if at all, unless other pairs of spins couple more strongly.", "The magnetic order is undecided, since the lowest states are too close to rank with confidence. One of them has opposed spins and no net moment, and the values are for another.", "No state is clearly lower than this one, of those found from eight collinear starts. The list's distances and energies, per Pu, are from rougher runs with fewer k-points, on the structure relaxed from parallel spins. With the full k-points, and relaxed only where that promised a gain, the best other state (spins opposed in 2/3 of the pairs at 6.26 Å) lies 0.1 meV per Pu lower. That is so slight that parallel spins are shown by convention."]}}